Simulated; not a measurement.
{"formula": "Ca3AuAl3Sn2", "space_group": "P-62m", "property": "plasma frequency and Fermi velocity", "method": {"name": "r²SCAN", "program": "The DFT code and BoltzTraP2 26.3.1", "known_error": "In our tests on 28 metals, its plasma frequencies missed the measured ones by 13% in the median and were mostly too high, most of all in the magnets Fe and FeSn, at 1.7 and 2.6 times the measured."}, "notes": ["BoltzTraP2 interpolated the bands from 231 irreducible k-points. The sums over the Fermi surface are at 300 K, without spin–orbit coupling. The plasma frequency is Drude's, unscreened. All electrons are taken to have one mean free path λ, which isn't calculated. Correlations that make electrons heavier are left out."], "values": {"plasma_frequency_eV": 2.31, "rms_fermi_velocity_1e5_m_per_s": 5.4, "resistivity_times_mean_free_path_1e-16_ohm_m2": 50.9, "lowest_plasma_frequency_eV": 2.22, "highest_plasma_frequency_eV": 2.36, "resistivity_times_mean_free_path_along_best_axis_1e-16_ohm_m2": 50.9, "resistivity_times_mean_free_path_along_worst_axis_1e-16_ohm_m2": 51.0}, "structure": {"cell": {"a": 7.298, "c": 4.494}, "sites": [["Ca", "3f", 0.4145, 0, 0], ["Au", "1a", 0, 0, 0], ["Al", "3g", 0.7744, 0, 0.5], ["Sn", "2d", "1/3", "2/3", 0.5]], "relaxed_in": "r²SCAN", "starting_structure": "a calculated one from the Alexandria database"}, "ground_state": {"method": "r²SCAN", "program": "dft", "energy_above_hull_meV_per_atom": 16, "magnetic_order": "none"}, "notes_on_the_results": {"notes": ["The plasma frequency is 2.36 eV in the ab plane and 2.22 along c, with a root mean square of 2.31. On their own k-mesh, these sums have 0.16 states per eV and atom at the Fermi level.", "The resistivity times λ is 51.0 × 10⁻¹⁶ Ω m² in the ab plane and 50.9 along c, with a harmonic mean of 50.9."]}, "run_times": {"this_property": ["r²SCAN single point with band energies (9 atoms, 324 k-points, bands at 48 k-points): 16 s on 4 vCPUs (Intel Xeon).", "r²SCAN single point with band energies, 4 runs (9 atoms, 324 k-points): from 11 s (bands at 96 k-points) to 38 s (bands at 320 k-points) on 16 vCPUs, summing to 84 s.", "BoltzTraP2, band interpolation and Boltzmann transport, 3 runs (9 atoms): from 3 s (5 bands, 48 irreducible k-points) to 4 s (6 bands, 231 irreducible k-points) on 4 vCPUs (AMD EPYC), summing to 11 s.", "Together these used 24 vCPU-minutes."]}}